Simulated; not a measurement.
{"material": "amorphous Nb₀.₉Er₀.₁O₁.₇₅N₀.₄₄ on 4H-SiC", "family": "amorphous insulators on GaN and silicon carbide", "design": {"channel": "4H-SiC", "host": "Nb", "guest": "Er", "share": 0.1, "nitrogen": 0.2}, "what": "one cell of amorphous Nb₀.₉Er₀.₁O₁.₇₅N₀.₄₄", "formula": "Er3Nb29N14O56", "method": "Quenched from the melt with the learned potential PET-MAD, which also gave the vibrations, and relaxed with its cell in r²SCAN (our DFT code). The gap with vibrations is from one snapshot, so its difference from the gap at rest is noisy. A gap is at Γ. It passes over one filled level for every 20 anions, and up to as many empty ones that are spread over fewer than ten atoms. The optical permittivity is from r²SCAN in VASP.", "check_against_measurements": {"summary": "Barriers for holes were compared with 18 photoemission values from three groups, mostly of simple oxides on GaN. A change of insulator within one group's values was 0.63 eV off, against 1.03 eV for predicting no change, but among the metal oxides alone it was hardly better than predicting no change. Barriers for electrons failed the same check (1.6 eV off, no better than no change), and oxynitrides, the interface's own dipole and the other properties are unchecked.", "properties": {"barrier for holes": {"bar": "missed, with an error in a change of 0.63 eV, where 0.5 was allowed and predicting no change gives 1.03", "least_change_taken_as_resolved": "0.65 eV"}}, "failed": {"barrier for electrons": "an error in a change of 1.63 eV, against a bar of 0.50 and 1.60 for predicting no change"}}, "known_limit": "Against 12 measured cases on GaN and SiC, ten of this method's conduction edges were within about 0.8 eV, as often high as low. MgO's was about 3 eV too low, and that of an oxide of Al and Ti 1.5 eV too high. So a change in the barrier for electrons between insulators was no better than predicting none. Where our DFT code holds a lanthanide's 4f shell in the core, it uses pslibrary's PAW files with an added f projector. That projector was set by agreement with VASP, so a repeat in VASP isn't wholly independent.", "caveats": ["The learned potential treated Er as Y. DFT has Er with its 4f shell in the core, so the edges leave out any 4f levels.", "By our own rule, a cell is partly crystallised if its cations' strongest Bragg peak is over half a perfect crystal's. Glassy ones have 0.15 to 0.4 of it, and some lie between.", "The hybrid's gaps of these glasses can miss those of real films by about 2 eV either way. Silica's is 9.9 eV against a measured 8.9 (Afanas'ev and Stesmans, 2000), and MgO's barriers on GaN are 2.3 eV for holes and 0.1 for electrons, against a measured 1.2 and 2.8 (Supardan and colleagues, 2019)."], "quench_ps": 13.8, "partly_crystallised": false, "gap_ev": {"r2scan": 2.88, "hse06": 3.727, "dielectric_dependent_pbe0": 4.263, "dielectric_dependent_pbe0_with_vibrations": 3.946}, "cations": {"Er": {"anions_around": 6.0, "median_bond_angstrom": 2.224}, "Nb": {"anions_around": 5.31, "median_bond_angstrom": 1.971}}, "largest_force_left_ev_angstrom": 0.037, "structure_from_learned_potential": {"lattice_angstrom": [[11.98, 0.0, 0.0], [0.0, 11.98, 0.0], [0.0, 0.0, 11.98]], "sites_fractional": [["O", 0.0276, 0.3277, 0.78], ["O", 0.7265, 0.6073, 0.6796], ["O", 0.0489, 0.3307, 0.5281], ["N", 0.4415, 0.0393, 0.677], ["Nb", 0.6397, 0.2892, 0.8837], ["O", 0.4305, 0.3508, 0.8398], ["N", 0.2341, 0.1994, 0.7054], ["O", 0.2288, 0.6718, 0.7049], ["O", 0.4039, 0.0204, 0.2883], ["Nb", 0.4032, 0.8669, 0.6299], ["Er", 0.7472, 0.9831, 0.7994], ["Nb", 0.005, 0.3475, 0.3752], ["O", 0.7696, 0.3584, 0.9775], ["O", 0.5265, 0.1538, 0.876], ["Nb", 0.3306, 0.5738, 0.6101], ["O", 0.9806, 0.5434, 0.6481], ["O", 0.2476, 0.6205, 0.2015], ["Nb", 0.4942, 0.7942, 0.9506], ["O", 0.4046, 0.6826, 0.011], ["O", 0.3596, 0.1733, 0.0798], ["O", 0.856, 0.6648, 0.8334], ["O", 0.1255, 0.0826, 0.009], ["O", 0.721, 0.5612, 0.0124], ["O", 0.5912, 0.9321, 0.8678], ["Nb", 0.8556, 0.7072, 0.6707], ["O", 0.5544, 0.5173, 0.1473], ["Nb", 0.985, 0.6292, 0.4166], ["Nb", 0.1576, 0.806, 0.7097], ["O", 0.0139, 0.7831, 0.6673], ["N", 0.405, 0.2734, 0.595], ["O", 0.5952, 0.696, 0.855], ["O", 0.6703, 0.2525, 0.4975], ["N", 0.9657, 0.947, 0.2824], ["N", 0.7498, 0.1592, 0.907], ["Nb", 0.3224, 0.3353, 0.7251], ["Nb", 0.3256, 0.13, 0.5994], ["O", 0.1408, 0.6191, 0.4431], ["Er", 0.6311, 0.4564, 0.6305], ["Nb", 0.0358, 0.9558, 0.9269], ["Nb", 0.3926, 0.5788, 0.144], ["O", 0.2468, 0.0936, 0.4616], ["O", 0.4906, 0.9048, 0.4939], ["Nb", 0.9371, 0.8204, 0.1939], ["N", 0.2517, 0.9016, 0.6187], ["O", 0.6011, 0.7914, 0.0608], ["Nb", 0.0414, 0.0381, 0.1806], ["Nb", 0.6772, 0.4999, 0.3709], ["Nb", 0.6754, 0.4332, 0.1021], ["Nb", 0.5918, 0.1707, 0.5999], ["O", 0.666, 0.4502, 0.8188], ["N", 0.1412, 0.4057, 0.3002], ["O", 0.4921, 0.1262, 0.4713], ["O", 0.912, 0.0968, 0.1063], ["O", 0.3136, 0.4916, 0.4775], ["N", 0.3533, 0.4469, 0.0569], ["O", 0.7356, 0.246, 0.1543], ["O", 0.2338, 0.2885, 0.9143], ["O", 0.0396, 0.0851, 0.8197], ["N", 0.9395, 0.4884, 0.3806], ["N", 0.2191, 0.4541, 0.6823], ["O", 0.7565, 0.4703, 0.4932], ["O", 0.613, 0.2811, 0.7139], ["Nb", 0.527, 0.9998, 0.3746], ["Nb", 0.262, 0.1163, 0.3084], ["O", 0.6871, 0.6522, 0.3266], ["Nb", 0.0959, 0.2195, 0.8808], ["N", 0.8776, 0.2511, 0.3453], ["O", 0.5476, 0.4959, 0.4635], ["O", 0.4046, 0.7113, 0.5787], ["O", 0.7892, 0.7909, 0.1682], ["O", 0.878, 0.698, 0.5089], ["O", 0.6078, 0.3483, 0.316], ["O", 0.1085, 0.157, 0.2782], ["O", 0.9858, 0.2624, 0.9826], ["O", 0.4428, 0.4965, 0.6747], ["O", 0.6874, 0.0638, 0.6462], ["O", 0.1408, 0.859, 0.8588], ["O", 0.4158, 0.8412, 0.787], ["O", 0.3803, 0.4815, 0.2826], ["O", 0.6645, 0.0889, 0.3365], ["Nb", 0.0636, 0.4188, 0.6591], ["Nb", 0.7145, 0.5997, 0.8589], ["O", 0.8942, 0.9251, 0.8885], ["N", 0.4133, 0.933, 0.0013], ["O", 0.4816, 0.7008, 0.225], ["N", 0.0287, 0.8938, 0.0807], ["Nb", 0.726, 0.2313, 0.3188], ["O", 0.336, 0.2448, 0.3025], ["Nb", 0.3924, 0.3172, 0.9948], ["Nb", 0.299, 0.0377, 0.0376], ["Nb", 0.8352, 0.2133, 0.0258], ["Er", 0.4409, 0.3549, 0.4056], ["N", 0.5599, 0.3268, 0.018], ["O", 0.7621, 0.4579, 0.229], ["O", 0.7864, 0.8369, 0.6872], ["O", 0.995, 0.6965, 0.2743], ["Nb", 0.4568, 0.0217, 0.8435], ["O", 0.2179, 0.0052, 0.1824], ["O", 0.6115, 0.8851, 0.2958], ["Nb", 0.229, 0.5256, 0.331], ["Nb", 0.6264, 0.7556, 0.219], ["O", 0.3009, 0.0653, 0.8801]]}, "structure_after_r2scan": {"lattice_angstrom": [[11.567, -0.094, 0.169], [-0.094, 12.095, 0.201], [0.169, 0.201, 12.119]], "sites_fractional": [["O", 0.0165, 0.2916, 0.7492], ["O", 0.6971, 0.6332, 0.6848], ["O", 0.0576, 0.3224, 0.5028], ["N", 0.4163, 0.037, 0.6775], ["Nb", 0.6384, 0.2971, 0.8725], ["O", 0.4511, 0.3545, 0.8286], ["N", 0.2261, 0.2032, 0.6936], ["O", 0.2057, 0.653, 0.7055], ["O", 0.4062, 0.0244, 0.2904], ["Nb", 0.3896, 0.8634, 0.6387], ["Er", 0.7463, 0.9977, 0.8067], ["Nb", 0.9995, 0.3613, 0.3606], ["O", 0.7789, 0.3622, 0.9634], ["O", 0.5262, 0.1528, 0.8509], ["Nb", 0.3075, 0.5743, 0.5953], ["O", 0.9828, 0.5273, 0.6117], ["O", 0.257, 0.6274, 0.2041], ["Nb", 0.5125, 0.8153, 0.9778], ["O", 0.4145, 0.6951, 0.0249], ["O", 0.3473, 0.1875, 0.0754], ["O", 0.8589, 0.6709, 0.8156], ["O", 0.1177, 0.0684, 0.0108], ["O", 0.7466, 0.5605, 0.0086], ["O", 0.5898, 0.9399, 0.8784], ["Nb", 0.8295, 0.7316, 0.6648], ["O", 0.5576, 0.5046, 0.1268], ["Nb", 0.9845, 0.6161, 0.4539], ["Nb", 0.1374, 0.7871, 0.7229], ["O", 0.9973, 0.7801, 0.6583], ["N", 0.4202, 0.2774, 0.5953], ["O", 0.6082, 0.7138, 0.8857], ["O", 0.7018, 0.2251, 0.4819], ["N", 0.9561, 0.9561, 0.2934], ["N", 0.753, 0.1652, 0.8984], ["Nb", 0.3286, 0.3395, 0.7225], ["Nb", 0.3292, 0.1384, 0.5901], ["O", 0.1553, 0.6045, 0.4637], ["Er", 0.6172, 0.4765, 0.6393], ["Nb", 0.0295, 0.9385, 0.9432], ["Nb", 0.4006, 0.573, 0.1341], ["O", 0.244, 0.085, 0.4632], ["O", 0.4737, 0.9118, 0.5034], ["Nb", 0.9486, 0.8188, 0.227], ["N", 0.2308, 0.8835, 0.6333], ["O", 0.6032, 0.8184, 0.0953], ["Nb", 0.0318, 0.0457, 0.1842], ["Nb", 0.7114, 0.4852, 0.3867], ["Nb", 0.6913, 0.4299, 0.0978], ["Nb", 0.6042, 0.1837, 0.5936], ["O", 0.6615, 0.4634, 0.8209], ["N", 0.1343, 0.4206, 0.2836], ["O", 0.4967, 0.1269, 0.4741], ["O", 0.9041, 0.1074, 0.1116], ["O", 0.3215, 0.4844, 0.4673], ["N", 0.3498, 0.4545, 0.0421], ["O", 0.7364, 0.2604, 0.1424], ["O", 0.2459, 0.2961, 0.8816], ["O", 0.0542, 0.0555, 0.8147], ["N", 0.9188, 0.497, 0.3821], ["N", 0.2087, 0.4416, 0.6729], ["O", 0.7608, 0.4524, 0.526], ["O", 0.6357, 0.2988, 0.6967], ["Nb", 0.5267, 1.0, 0.3801], ["Nb", 0.2603, 0.1193, 0.3124], ["O", 0.702, 0.6374, 0.3475], ["Nb", 0.1151, 0.1938, 0.8412], ["N", 0.885, 0.2552, 0.3215], ["O", 0.5626, 0.491, 0.4618], ["O", 0.3913, 0.7083, 0.5818], ["O", 0.7999, 0.7773, 0.1921], ["O", 0.8618, 0.7003, 0.5111], ["O", 0.624, 0.3461, 0.324], ["O", 0.107, 0.1617, 0.2743], ["O", 0.9997, 0.244, 0.9486], ["O", 0.4218, 0.4953, 0.6666], ["O", 0.6761, 0.0694, 0.6586], ["O", 0.1184, 0.8305, 0.8739], ["O", 0.4167, 0.8487, 0.7905], ["O", 0.3812, 0.4747, 0.2731], ["O", 0.6638, 0.0809, 0.3191], ["Nb", 0.0581, 0.396, 0.6378], ["Nb", 0.7164, 0.6066, 0.8645], ["O", 0.8801, 0.927, 0.9092], ["N", 0.4046, 0.9449, 0.0034], ["O", 0.4993, 0.6768, 0.2334], ["N", 0.0285, 0.8881, 0.1001], ["Nb", 0.7301, 0.2246, 0.3029], ["O", 0.3391, 0.2468, 0.3135], ["Nb", 0.3887, 0.3242, 0.9833], ["Nb", 0.2901, 0.0477, 0.0421], ["Nb", 0.8461, 0.2202, 0.0058], ["Er", 0.4472, 0.3641, 0.4015], ["N", 0.559, 0.3205, 0.0072], ["O", 0.7707, 0.4648, 0.2206], ["O", 0.7705, 0.8635, 0.6874], ["O", 0.0157, 0.7103, 0.3234], ["Nb", 0.4455, 0.0226, 0.8385], ["O", 0.2151, 0.0115, 0.188], ["O", 0.6077, 0.8661, 0.3329], ["Nb", 0.2321, 0.5309, 0.3281], ["Nb", 0.6374, 0.7475, 0.2489], ["O", 0.2891, 0.0786, 0.881]]}, "run_times": ["r²SCAN and HSE06 on the channel's crystal in our DFT code (8 atoms): 8 s on 16 vCPUs (Intel Xeon).", "melt, quench and vibrations of the glass with PET-MAD, 6 runs (102 atoms): 1,256 to 2,113 s each on 4 vCPUs (AMD EPYC).", "r²SCAN relaxation of the glass in our DFT code, 6 runs (102 atoms): 345 to 819 s each on 16 vCPUs (Intel Xeon).", "levels of the glass in our DFT code, once with HSE06 and twice with dielectric-dependent PBE0, 6 runs (102 atoms): 449 to 739 s each on 16 vCPUs (Intel Xeon).", "melt and quench of the insulator on the channel with PET-MAD, 10 runs (274 atoms): 526 to 1,353 s each on 16 vCPUs (AMD EPYC, Intel Xeon).", "r²SCAN relaxation of the stack in our DFT code, 10 runs (370 atoms): 293 to 1,108 s each on 16 vCPUs (Intel Xeon)."]}